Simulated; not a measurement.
{"material": "W(110) on TiSi₂(111) (C49 structure)", "family": "metal films on ceramics with which they would react", "design": {"metal": "W(110)", "substrate": "C49-TiSi2(111)"}, "interface": "W(110) on TiSi₂(111) (C49 structure)", "metal_structure": "bcc", "model": "A clean film on a clean face, at 0 K. It is strained to a common cell with at least six of its atoms to a layer, and never to a smaller one or a multiple of that, even where the two lattices match, so it usually meets the face at many different sites. The work of adhesion is the work to part them, or twice the metal's surface energy if that is less. The contact angle follows from it by the Young–Dupré equation.", "method": "r²SCAN+rVV10 with PAW at 450 eV, in the DFT code. The learned potential PET-MAD searched for the face's reconstruction and the film's placing, and DFT relaxed the lowest that it found, with the ceramic's lower half held and the film's outer layers rigid. There is no dipole correction. Each material's crystal and surface energy, and an insulator's band edges, were calculated once beforehand, and aren't among this design's timed runs.", "check_against_measurements": {"summary": "This method failed its check. On 45 pairs that would react, changes in the work of adhesion were 1.3 J/m² from those of liquid drops, mostly read at second hand, where 0.45 was allowed and predicting none gives 0.94. Under half of the large changes had the right sign. The drops' works were divided by 0.78, for temperature. A real drop lies on the products of its reaction, while this film lies on the unreacted crystal. The angle was not scored, and the height and any barrier are unchecked.", "properties": {}}, "work_of_adhesion_J_per_m2": 4.32, "work_to_part_J_per_m2": 4.32, "work_to_part_before_sides_relax_J_per_m2": 5.36, "work_to_part_by_PET_MAD_J_per_m2": 3.88, "given_back_as_sides_relax_J_per_m2": {"film": 0.69, "ceramic": 0.35}, "contact_angle_degrees": 84, "metal_surface_energy_J_per_m2": 3.91, "ceramic_surface_energy_mean_of_both_faces_J_per_m2": 1.95, "first_layer_above_highest_ceramic_atom_angstrom": 1.78, "first_layer_to_nearest_ceramic_atom": {"W–Si": {"least_angstrom": 2.41, "mean_angstrom": 2.54, "film_atoms": 10, "film_atoms_near_the_least": 10, "near_means_within_angstrom": 0.35}, "W–Ti": {"least_angstrom": 2.76, "mean_angstrom": 3.28, "film_atoms": 10, "film_atoms_near_the_least": 2, "near_means_within_angstrom": 0.35}}, "in_the_top_angstrom_of_a_cell_of_the_bare_face": "3 Si and 1 Ti", "area_angstrom2": 68.6, "film_principal_strains": [0.0173, -0.0453], "angle_as_laid_between_film_shortest_in_plane_bond_and_face_shortest_repeat_degrees": 31.3, "k_mesh": [5, 2, 1], "crystals": ["TiSi₂ is indexed in Cmcm, with a = 3.521 Å, b = 13.469 Å, c = 3.562 Å, as DFT relaxed it. It started from the Materials Project's entry mp-1077503, which PET-MAD relaxed first."], "structure_relaxed_by_PET_MAD": {"cell_angstrom": [[0.891, 4.929, 0.0], [-13.922, 0.0, 0.0], [0.0, 0.0, 28.699]], "elements": ["Si", "Si", "Ti", "Ti", "Ti", "Ti", "Si", "Si", "Si", "Si", "Si", "Si", "Si", "Si", "Ti", "Ti", "Ti", "Ti", "Si", "Si", "Si", "Si", "Si", "Si", "Si", "Si", "Ti", "Ti", "Ti", "Ti", "Si", "Si", "Si", "Si", "Si", "Si", "Si", "Si", "Ti", "Ti", "Ti", "Ti", "Si", "Si", "Si", "Si", "Si", "Si", "W", "W", "W", "W", "W", "W", "W", "W", "W", "W", "W", "W", "W", "W", "W", "W", "W", "W", "W", "W", "W", "W", "W", "W", "W", "W", "W", "W", "W", "W", "W", "W", "W", "W", "W", "W", "W", "W", "W", "W"], "positions_angstrom": [[-6.299, 2.991, 5.5], [-13.26, 2.991, 5.5], [-0.333, 0.614, 5.846], [-7.294, 0.614, 5.846], [-3.916, 3.774, 6.572], [-10.877, 3.774, 6.572], [-4.792, 1.391, 6.356], [-11.753, 1.391, 6.356], [-1.493, 4.621, 7.154], [-8.454, 4.621, 7.154], [-1.939, 2.167, 7.19], [-8.9, 2.167, 7.19], [-6.308, 0.433, 8.098], [-13.269, 0.433, 8.098], [0.478, 2.98, 8.179], [-6.482, 2.98, 8.179], [-3.852, 1.244, 8.912], [-10.812, 1.244, 8.912], [-3.904, 3.794, 9.05], [-10.864, 3.794, 9.05], [-1.472, 2.079, 9.744], [-8.432, 2.079, 9.744], [-1.036, 4.545, 9.746], [-7.997, 4.545, 9.746], [-5.492, 2.793, 10.461], [-12.474, 2.829, 10.582], [-6.519, 0.447, 10.632], [-13.483, 0.459, 10.704], [-2.937, 3.602, 11.391], [-9.896, 3.651, 11.462], [-3.963, 1.234, 11.473], [-10.931, 1.292, 11.534], [-0.607, 4.412, 12.19], [-7.53, 4.496, 12.2], [-1.085, 1.962, 12.23], [-7.98, 2.028, 12.182], [-5.508, 0.305, 13.021], [-12.401, 0.243, 13.106], [-5.58, 2.846, 12.902], [-12.513, 2.797, 13.245], [-3.07, 1.068, 13.894], [-9.827, 1.186, 13.866], [-3.553, 3.63, 14.325], [-9.938, 3.736, 14.341], [-0.73, 1.788, 14.597], [-7.11, 1.658, 14.463], [-0.133, 4.29, 14.491], [-7.145, 4.134, 14.572], [-1.603, 0.39, 16.595], [0.31, 2.851, 16.515], [-4.392, 0.315, 16.438], [-2.499, 2.793, 16.448], [-7.194, 0.334, 16.567], [-5.326, 2.795, 16.202], [-10.016, 0.233, 16.436], [-8.22, 2.749, 16.486], [-12.685, 0.313, 15.602], [-10.952, 2.689, 16.39], [-0.676, 1.594, 18.753], [0.293, -0.868, 18.691], [-3.499, 1.592, 18.682], [-2.531, -0.875, 18.733], [-6.253, 1.586, 18.701], [-5.312, -0.897, 18.67], [-9.074, 1.546, 18.729], [-8.105, -0.913, 18.73], [-11.842, 1.542, 18.658], [-10.906, -0.914, 18.693], [-1.616, 0.338, 20.964], [0.222, 2.803, 20.964], [-4.4, 0.338, 20.964], [-2.562, 2.803, 20.964], [-7.184, 0.338, 20.964], [-5.347, 2.803, 20.964], [-9.969, 0.338, 20.964], [-8.131, 2.803, 20.964], [-12.753, 0.338, 20.964], [-10.915, 2.803, 20.964], [-0.697, 1.571, 23.199], [0.25, -0.894, 23.199], [-3.481, 1.571, 23.199], [-2.534, -0.894, 23.199], [-6.265, 1.571, 23.199], [-5.319, -0.894, 23.199], [-9.05, 1.571, 23.199], [-8.103, -0.894, 23.199], [-11.834, 1.571, 23.199], [-10.887, -0.894, 23.199]]}, "structure_relaxed_by_DFT": {"cell_angstrom": [[0.891, 4.929, 0.0], [-13.922, 0.0, 0.0], [0.0, 0.0, 28.699]], "elements": ["Si", "Si", "Ti", "Ti", "Ti", "Ti", "Si", "Si", "Si", "Si", "Si", "Si", "Si", "Si", "Ti", "Ti", "Ti", "Ti", "Si", "Si", "Si", "Si", "Si", "Si", "Si", "Si", "Ti", "Ti", "Ti", "Ti", "Si", "Si", "Si", "Si", "Si", "Si", "Si", "Si", "Ti", "Ti", "Ti", "Ti", "Si", "Si", "Si", "Si", "Si", "Si", "W", "W", "W", "W", "W", "W", "W", "W", "W", "W", "W", "W", "W", "W", "W", "W", "W", "W", "W", "W", "W", "W", "W", "W", "W", "W", "W", "W", "W", "W", "W", "W", "W", "W", "W", "W", "W", "W", "W", "W"], "positions_angstrom": [[-6.299, 2.991, 5.5], [-13.26, 2.991, 5.5], [-0.333, 0.614, 5.846], [-7.294, 0.614, 5.846], [-3.916, 3.774, 6.572], [-10.877, 3.774, 6.572], [-4.792, 1.391, 6.356], [-11.753, 1.391, 6.356], [-1.493, 4.621, 7.154], [-8.454, 4.621, 7.154], [-1.939, 2.167, 7.19], [-8.9, 2.167, 7.19], [-6.308, 0.433, 8.098], [-13.269, 0.433, 8.098], [0.478, 2.98, 8.179], [-6.482, 2.98, 8.179], [-3.852, 1.244, 8.912], [-10.812, 1.244, 8.912], [-3.904, 3.794, 9.05], [-10.864, 3.794, 9.05], [-1.472, 2.079, 9.744], [-8.432, 2.079, 9.744], [-1.036, 4.545, 9.746], [-7.997, 4.545, 9.746], [-5.481, 2.802, 10.48], [-12.454, 2.818, 10.574], [-6.507, 0.442, 10.628], [-13.466, 0.436, 10.704], [-2.944, 3.599, 11.412], [-9.896, 3.659, 11.479], [-3.985, 1.239, 11.49], [-10.916, 1.286, 11.531], [-0.604, 4.398, 12.196], [-7.52, 4.498, 12.204], [-1.067, 1.947, 12.233], [-7.977, 2.023, 12.191], [-5.49, 0.306, 13.04], [-12.386, 0.238, 13.115], [-5.595, 2.85, 12.939], [-12.53, 2.79, 13.196], [-3.044, 1.051, 13.891], [-9.87, 1.191, 13.851], [-3.548, 3.609, 14.301], [-9.944, 3.75, 14.35], [-0.725, 1.773, 14.594], [-7.095, 1.641, 14.496], [-0.097, 4.288, 14.498], [-7.221, 4.123, 14.594], [-1.628, 0.376, 16.593], [0.295, 2.818, 16.514], [-4.386, 0.29, 16.431], [-2.508, 2.786, 16.446], [-7.181, 0.288, 16.56], [-5.32, 2.749, 16.226], [-9.988, 0.23, 16.439], [-8.216, 2.724, 16.502], [-12.698, 0.29, 15.628], [-10.951, 2.683, 16.398], [-0.666, 1.568, 18.718], [0.288, -0.886, 18.661], [-3.501, 1.574, 18.666], [-2.532, -0.899, 18.719], [-6.246, 1.564, 18.685], [-5.318, -0.904, 18.655], [-9.069, 1.52, 18.708], [-8.104, -0.937, 18.712], [-11.844, 1.521, 18.634], [-10.923, -0.935, 18.666], [-1.614, 0.322, 20.941], [0.224, 2.786, 20.941], [-4.398, 0.322, 20.941], [-2.561, 2.786, 20.941], [-7.183, 0.322, 20.941], [-5.345, 2.786, 20.941], [-9.967, 0.322, 20.941], [-8.13, 2.786, 20.941], [-12.751, 0.322, 20.941], [-10.914, 2.786, 20.941], [-0.695, 1.554, 23.176], [0.252, -0.91, 23.176], [-3.48, 1.554, 23.176], [-2.533, -0.91, 23.176], [-6.264, 1.554, 23.176], [-5.317, -0.91, 23.176], [-9.048, 1.554, 23.176], [-8.101, -0.91, 23.176], [-11.832, 1.554, 23.176], [-10.886, -0.91, 23.176]]}, "notes_on_the_results": {"warnings": ["The ceramic itself would cleave for less than the work of adhesion, at 3.91 J/m².", "By PET-MAD's energies of known phases, these two would react, by 0.12 eV an atom. This is their contact before any new phase has grown."]}, "run_times": ["search of a film's placings with PET-MAD (88 atoms): 88 s on 16 vCPUs (AMD EPYC).", "r²SCAN+rVV10 relaxation of a slab, 5 runs (40 to 88 atoms): 38 to 628 s each on 16 vCPUs (AMD EPYC, Intel Xeon)."]}